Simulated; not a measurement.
{"formula": "SrCPH6I3", "space_group": "Pm", "property": "Bader charges", "method": {"name": "r²SCAN, with Bader's analysis of the density", "program": "our DFT code", "known_error": "In our tests on over 100 crystals, our DFT code's and VASP's mean charges of an element differed by 0.01 e in the median, and by about 0.3 e at most, in perchlorates, where our DFT code's match a calculation with all the electrons."}, "notes": ["Sites are numbered by element in the order of the structure's list, and are given only where an element's atoms differ by 0.05 e or more.", "A Bader charge is not an oxidation state: in a salt it's usually smaller, and in an alloy it also counts how the atoms share the space.", "Our own script averages the atoms' charges, and gives any maximum of the density on a bond between two like atoms of a non-metal or metalloid to those atoms.", "The values leave out spin–orbit coupling.", "The remaining notes are on the crystal's structure and ground state.", "The gap in r²SCAN is typically 20 to 30% too narrow, by our tests.", "With spin–orbit coupling a gap in r²SCAN is usually too narrow, so it needn't be nearer the real one than the gap without."], "values": {"mean_charges_e": {"Sr": 1.56, "C": -0.78, "P": 2.68, "H": -0.19, "I": -0.77}, "charges_of_unlike_sites_e": {"H1": 0.1, "H2": -0.5, "H3": 0.11, "H4": -0.48}, "mean_basin_volumes_Å3": {"Sr": 20.6, "C": 14.5, "P": 8.9, "H": 8.7, "I": 58.1}}, "structure": {"cell": {"a": 6.52, "b": 6.556, "c": 6.51, "beta": 93.92}, "sites": [["Sr", "1a", 0, 0, 0], ["C", "1b", 0.408, 0.5, 0.5825], ["P", "1b", 0.5967, 0.5, 0.3965], ["H", "1b", 0.4861, 0.5, 0.736], ["H", "1b", 0.5039, 0.5, 0.1968], ["H", "2c", 0.3128, 0.3638, 0.5621], ["H", "2c", 0.7231, 0.327, 0.419], ["I", "1a", 0.011, 0, 0.5025], ["I", "1a", 0.5001, 0, 0.0266], ["I", "1b", 0.9802, 0.5, 0.0019]], "relaxed_in": "r²SCAN", "starting_structure": "a calculated one from the Alexandria database"}, "ground_state": {"method": "r²SCAN", "program": "our DFT code", "energy_above_hull_meV_per_atom": 1, "magnetic_order": "none"}, "notes_on_the_results": {"notes": ["The basins leave out 3% of the cell, where the density is under 0.001 electrons per bohr³."]}, "run_times": {"this_property": ["Our DFT code, r²SCAN single point with Bader charges (12 atoms, 150 k-points): 39 s on 4 vCPUs (Intel Xeon)."]}}